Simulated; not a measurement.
{"formula": "Bi2Zr2O7", "space_group": "Fd-3m", "property": "orbital make-up of the electronic states", "method": {"name": "r²SCAN, with Löwdin's projections of the states", "program": "our DFT code", "known_error": "In our tests on 61 crystals, our DFT code and VASP agreed within 0.05 eV on a centre and 1 point on a share nine times in ten, but another choice of orbitals often changes a share by 10 to 60% of itself, and typically moves a centre by 0.1 eV, or by 0.3 for an early metal's d and 0.7 for a metal's p."}, "notes": ["Our DFT code projects the states on free atoms' orbitals, made orthogonal by Löwdin's method, and our own script averages over energy, so counts and shares are approximate.", "A shell's centre is the mean energy of the middle 80% of its filled states, over all its element's atoms, and its marks are the means around their 10% and 90% points. Its count includes its share of the bonds, so a formally empty shell has one too.", "What a shell has below the lowest energy that is counted, as in the 2s bands of N, O and F, is left out, so its count can be short.", "Energies are from the valence-band top, and states are counted down to −12 eV, or −17 for Bi 6s. A shell may have gaps between its marks, so its centre is a mean and needn't be a level. Weight in a distant band can pull a mark far out, and the centre too.", "The shares of the highest filled and the lowest empty state are means over any states that are degenerate with them. Those within 0.3 eV can differ, since a flatter band nearby can outweigh that state.", "The rest of the states lies in shells that aren't named, such as most elements' outer s, or in no orbital, as between the atoms. Most metals' empty p shells aren't projected on, so their neighbours' counts and shares take in part of that weight.", "These states are calculated without spin–orbit coupling, which would split Bi 6p.", "The remaining notes are on the crystal's structure and ground state.", "With spin–orbit coupling a gap in r²SCAN is usually too narrow, so it needn't be nearer the real one than the gap without."], "caution": "The crystal's structure or ground state is in some doubt; see the notes after the results.", "values": {"filled_shells": {"Bi 6s": {"electrons_per_atom": 1.9, "centre_eV": -8.1, "lower_mark_eV": -9.5, "upper_mark_eV": -0.5}, "Bi 6p": {"electrons_per_atom": 1.2, "centre_eV": -3.52, "lower_mark_eV": -4.6, "upper_mark_eV": -1.8}, "Zr 4d": {"electrons_per_atom": 1.7, "centre_eV": -2.92, "lower_mark_eV": -4.3, "upper_mark_eV": -1.1}, "O 2p": {"electrons_per_atom": 5.0, "centre_eV": -1.97, "lower_mark_eV": -4.0, "upper_mark_eV": -0.4}}, "shares_within_0.3_eV_of_the_valence_band_top_percent": {"O 2p": 82, "Bi 6s": 13, "Zr 4d": 3, "the rest": 2}, "shares_within_0.3_eV_of_the_conduction_band_bottom_percent": {"Bi 6p": 51, "Zr 4d": 28, "O 2p": 8, "Bi 6s": 1, "the rest": 13}, "shares_of_the_highest_filled_state_percent": {"O 2p": 77, "Bi 6s": 19, "Zr 4d": 3, "Bi 6p": 1, "the rest": 1}, "shares_of_the_lowest_empty_state_percent": {"Bi 6p": 57, "Zr 4d": 28, "O 2p": 2, "the rest": 13}}, "structure": {"origin_choice": 2, "cell": {"a": 10.724}, "sites": [["Bi", "16c", 0, 0, 0], ["Zr", "16d", 0.5, 0.5, 0.5], ["O", "8a", 0.125, 0.125, 0.125], ["O", "48f", 0.4166, 0.125, 0.125]], "relaxed_in": "r²SCAN", "starting_structure": "a calculated one from the Materials Project"}, "ground_state": {"method": "r²SCAN", "program": "our DFT code", "energy_above_hull_meV_per_atom": 75, "magnetic_order": "none"}, "notes_on_the_results": {"notes": ["The remaining notes are on the crystal's structure and ground state.", "Another structure of this formula, one built by analogy with a form of Bi₂Hf₂O₇, in space group C2, lies 42 meV per atom below the crystal.", "Without spin–orbit coupling, a wide gap in r²SCAN of an oxide of Bi is typically within about 10% of the measured edge of absorption."]}, "run_times": {"this_property": ["Our DFT code, r²SCAN single point with density of states (22 atoms, 4×4×4 k-mesh, 9×9×9 k-mesh for the density of states): 12 s on 16 vCPUs (AMD EPYC)."]}}